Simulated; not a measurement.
{"formula": "CaTiGe3", "space_group": "P6_3/mmc", "property": "relaxed structure and formation energy", "method": {"name": "r²SCAN", "program": "dft", "known_error": "On alloys and other crystals with few anions or none in our tests, it missed measured formation enthalpies by 0.05 eV per atom and volumes by 1.5% on average. Its competing phases and elements may have used any of our builds. Put on one zero, their energies agreed within 0.13 meV per atom in nine of ten, but about one magnetic run in fifty ended in another state."}, "notes": ["A learned potential took the relaxation's first steps, and DFT finished it. No distortion of lower symmetry was looked for, except any that an order of spins or orbitals brings, so the crystal may be unstable against one.", "The hull is built from a list of measured and predicted phases of these elements, in the same method. Most of those were relaxed by a learned potential and then loosely by DFT, which in a few left the potential's cell as it was.", "In our tests the cohesive energies of 22 transition metals missed by 0.4 eV per atom on average, and a compound carries its elements' errors in proportion.", "The states at the Fermi level are averaged over about 0.1 eV.", "The formation energy is relative to fcc Ca, ω-Ti (lower in r²SCAN than its usual form) and diamond Ge.", "Our list of phases has no other structure of this formula, so none was compared."], "values": {"formation_energy_eV_per_atom": -0.507, "energy_above_hull_meV_per_atom": 94, "cohesive_energy_eV_per_atom": 4.19, "band_gap_eV": 0.0, "states_at_fermi_level_per_eV_per_atom": 0.45, "unenhanced_sommerfeld_coefficient_mJ_per_K2_per_mol_of_atoms": 1.06, "density_g_per_cm3": 5.08, "volume_Å3_per_atom": 20.01, "magnetic_order": "none", "dimensions_of_bonding": 3, "is_polar": false, "nearest_neighbours_Å": {"Ge–Ge": 2.52, "Ti–Ge": 2.61, "Ca–Ge": 3.13}, "neighbours": {"Ca": "12 Ge (6 at 3.13 and 6 at 3.32 Å) [distorted anticuboctahedron]", "Ti": "6 Ge at 2.61 Å and 2 Ti at 2.98 Å", "Ge": "2 Ge at 2.52 Å, 2 Ti at 2.61 Å and 4 Ca (2 at 3.13 and 2 at 3.32 Å)"}, "shortest_distances_of_other_pairs_Å": {"Ca–Ti": 3.89}, "lowest_mixture_of_other_formulas": [{"formula": "CaGe2", "space_group": "R-3m", "share_of_atoms": 0.6, "formation_energy_eV_per_atom": -0.56, "structure_is_from": "the Materials Project"}, {"formula": "Ti5Ge4", "space_group": "Pnma", "share_of_atoms": 0.36, "formation_energy_eV_per_atom": -0.737, "structure_is_from": "the Materials Project"}, {"formula": "Ge", "share_of_atoms": 0.04}], "energy_above_that_mixture_meV_per_atom": 94}, "structure": {"cell": {"a": 6.228, "c": 5.957}, "sites": [["Ca", "2c", "1/3", "2/3", 0.25], ["Ti", "2a", 0, 0, 0], ["Ge", "6h", 0.8018, 0.6036, 0.25]], "relaxed_in": "r²SCAN", "before_relaxation": {"source": "a calculated one from the Alexandria database", "space_group": "P6_3/mmc", "cell": {"a": 6.284, "c": 5.946}, "sites": [["Ca", "2c", "1/3", "2/3", 0.25], ["Ti", "2a", 0, 0, 0], ["Ge", "6h", 0.8027, 0.6054, 0.25]]}}, "notes_on_the_results": {"notes": ["No lower state came from starting with parallel or opposed spins."]}, "run_times": {"relaxation_and_ground_state": ["The learned potential PET-MAD, first guess at the structure, which DFT may not use (10 atoms): 10 s on 4 vCPUs (Intel Xeon).", "r²SCAN single point, 6 runs (10 atoms): from 10 s (6×6×6 k-mesh, light settings) to 19 s (6×6×6 k-mesh, spin-polarised, light settings) on 4 vCPUs (Intel Xeon), summing to 93 s.", "r²SCAN single point, 4 runs (20 atoms, 108 k-points, spin-polarised, light settings): 15 to 27 s each on 16 vCPUs (Intel Xeon), summing to 76 s.", "r²SCAN relaxation (10 atoms, 252 k-points, 6 steps): 10 s on 16 vCPUs (Intel Xeon).", "r²SCAN single point with band energies (10 atoms, 7×7×7 k-mesh, bands at 120 k-points): 22 s on 16 vCPUs (Intel Xeon).", "Together these used 36 vCPU-minutes."]}}